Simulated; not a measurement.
{"formula": "BaAgGaF6", "space_group": "P312", "property": "Seebeck coefficient against doping and temperature", "of": {"carriers": "electrons"}, "method": {"name": "Boltzmann equation at a constant relaxation time, on r²SCAN's bands with spin–orbit coupling", "program": "The DFT code and BoltzTraP2 26.3.1", "known_error": "In our only tests with gaps over 1 eV in r²SCAN, on three oxides and TiCoSb, whose gaps reach 2.2 eV, it fell short of all 14 measured coefficients, typically by a third."}, "notes": ["BoltzTraP2 interpolated the bands from 62 k-points that symmetry leaves distinct, and misses further points near the edges by about 1 meV.", "Each mass is that of one parabolic band with as many electrons and the same conductivity or Seebeck coefficient.", "The values without an axis are for grains of all orientations side by side.", "While one sign of carrier conducts, the coefficient depends on how the relaxation time changes with energy, and not on its length. The second set of values has scattering in proportion to the density of states, which in doped crystals missed measurements by more, nearly always falling short, and sometimes had the wrong sign.", "The highest power factor is sought among the dopings of 10¹⁷ to 10²¹ per cm³ that give the coefficient the carriers' own sign, and leave the Fermi level within 0.5 eV of the gap.", "Doping only moves the Fermi level in the static crystal's bands, which is crude at 10²¹ per cm³. Phonon drag and polarons are left out, and whether the crystal can be so doped or so heated isn't calculated.", "The remaining notes are on the crystal's structure and ground state.", "r²SCAN puts Cu's and Ag's filled d levels too high, so such a compound's gap is typically 1 to 2 eV too narrow, and can close."], "caution": "Some of these results are doubtful; see the notes after them.", "structure": {"cell": {"a": 5.794, "c": 5.236}, "sites": [["Ag", "1a", 0, 0, 0], ["Ba", "1d", "1/3", "2/3", 0.5], ["Ga", "1e", "2/3", "1/3", 0], ["F", "6l", 0.4003, 0.0627, 0.7918]], "relaxed_in": "r²SCAN", "starting_structure": "a calculated one from the Alexandria database"}, "values": {"net_doping_per_cm3": [1e+18, 1e+19, 1e+20, 1e+21], "seebeck_coefficient_microvolt_per_K": {"300 K": [-424, -231, -79, null], "600 K": [-514, -318, -139, null], "900 K": [-567, -370, -183, null]}, "seebeck_coefficient_with_scattering_by_density_of_states_microvolt_per_K": {"300 K": [-374, -188, -53, null], "600 K": [-466, -271, -102, null], "900 K": [-518, -321, -140, null]}, "seebeck_coefficient_by_axis_microvolt_per_K": {"a": {"300 K": [-424, -232, -79, null], "600 K": [-514, -318, -139, null], "900 K": [-567, -370, -183, null]}, "c": {"300 K": [-424, -231, -79, null], "600 K": [-514, -317, -139, null], "900 K": [-566, -369, -182, null]}}, "conductivity_over_relaxation_time_1e18_per_ohm_m_s": {"300 K": [0.048, 0.48, 4.6, null], "600 K": [0.047, 0.47, 4.6, null], "900 K": [0.046, 0.46, 4.5, null]}, "conductivity_over_relaxation_time_by_axis_1e18_per_ohm_m_s": {"a": {"300 K": [0.05, 0.5, 4.9, null], "600 K": [0.049, 0.49, 4.8, null], "900 K": [0.048, 0.48, 4.7, null]}, "c": {"300 K": [0.043, 0.43, 4.2, null], "600 K": [0.042, 0.42, 4.1, null], "900 K": [0.041, 0.41, 4.0, null]}}, "fermi_level_above_the_conduction_band_bottom_eV": {"300 K": [-0.06, 0.0, 0.13, null], "600 K": [-0.18, -0.06, 0.11, null], "900 K": [-0.32, -0.13, 0.08, null]}, "conductivity_mass_in_electron_masses": {"300 K": [0.59, 0.59, 0.61, null], "600 K": [0.6, 0.6, 0.62, null], "900 K": [0.62, 0.62, 0.63, null]}, "seebeck_mass_in_electron_masses": {"300 K": [0.58, 0.58, 0.59, null], "600 K": [0.59, 0.59, 0.59, null], "900 K": [0.59, 0.59, 0.59, null]}, "highest_power_factor_over_relaxation_time_1e10_W_per_m_K2_s": {"300 K": 3.2, "600 K": 8.8, "900 K": 16}, "doping_at_that_power_factor_per_cm3": {"300 K": 4e+19, "600 K": 1e+20, "900 K": 2e+20}, "seebeck_coefficient_at_that_power_factor_microvolt_per_K": {"300 K": -130, "600 K": -131, "900 K": -134}, "gap_of_these_bands_eV": 3.16}, "ground_state": {"method": "r²SCAN", "program": "dft", "energy_above_hull_meV_per_atom": 51, "magnetic_order": "none"}, "notes_on_the_results": {"notes": ["The bands have a gap of 3.16 eV, against a gap of 3.26 eV without spin–orbit coupling.", "Within 0.3 eV of their bottom, the conduction bands have minima at Γ (one valley).", "A null Seebeck coefficient at one doping is where the Fermi level would lie over 0.5 eV beyond the gap, which wasn't calculated."]}, "run_times": {"this_property": ["r²SCAN+SOC single point with band energies, 2 runs (9 atoms, 80 k-points): 21 s (bands at 44 k-points) and 27 s (bands at 51 k-points) on 16 vCPUs (Intel Xeon).", "r²SCAN+SOC single point with band energies (9 atoms, 80 k-points, bands at 3 k-points): 19 s on 4 vCPUs (Intel Xeon).", "BoltzTraP2, band interpolation and Boltzmann transport (9 atoms, 12 bands, 62 irreducible k-points): 9 s on 4 vCPUs (AMD EPYC).", "BoltzTraP2, band interpolation and search for valleys (9 atoms, 12 bands, 62 irreducible k-points): 3 s on 4 vCPUs (AMD EPYC).", "Together these used 15 vCPU-minutes."]}}